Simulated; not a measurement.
{"material": "amorphous SiO₂/largely crystalline HfO₂ with an oxide layer of 75% Be and 25% In", "family": "dipole layers between amorphous silica and largely crystalline hafnia", "design": {"dopant": "In", "codopant": "Be", "share": 75}, "added_cations_1e14_per_cm2": {"Be": 5.44, "In": 1.81}, "method": "Learned potentials made this structure. NEP89 quenched the two films, and PET-MAD relaxed them, and then, with every mass set to 25 u, melted the middle of the stack at 5000 K, held it at 3200 K for 4.5 ps, cooled it to 1400 K in 9 ps and then to 100 K, and relaxed it. r²SCAN at 500 eV (PAW, Γ point, dipole correction) then relaxed it for up to 12 steps, towards 0.12 eV/Å. Atoms tagged 0 stayed where the potentials put them, and those tagged 2 moved as one body. The undoped stacks' and crystalline oxides' values were calculated beforehand in the DFT code, with the same PAW files. A threshold shift is the vacuum step of a blank, which is the same stack with a layer of HfO₂, less this stack's.", "check_against_measurements": "This method missed its check: for six elements, differences between mean shifts were 0.32 V off, where 0.25 was allowed and predicting no change gives 0.44. That supports a large change's direction, and not its size. The other quantities are unchecked. No measured shift was compared for Be. No measured shift was compared for In.", "limits": "There is no silicon channel, gate metal or fixed charge, and the layer was put at the interface by hand. The potentials have no explicit long-range electrostatics. PET-MAD's energies favour large dipoles more than r²SCAN's do, so it probably exaggerates differences between layers. The slab's free faces can set its gap. The melt's height is fixed by an assumed volume for each oxide, which the added thickness mostly repeats.", "note": "This is one small glass. Its step scatters from glass to glass by 0.6 to 1.2 V, depending on the layer, so only the mean of many is a prediction. A state's shares are as the DFT code divides it among the atoms, and another division would give other shares.", "zero_of_the_shifts": "The blank only adds HfO₂ to HfO₂, which should shift nothing, yet its vacuum step lies 0.26 ± 0.05 V from that of the stack with no layer, for an unknown cause. So the zero of these shifts is unsure by about that much, and those from the blank were mostly more negative than the measured ones.", "threshold_shift_of_all_cells_V": {"mean": 0.143, "standard_error": 0.076, "cells": 128, "mean_from_the_stack_with_no_layer": 0.407}, "r2SCAN": {"vacuum_step_hafnia_less_silica_eV": -0.976, "slab_gap_eV": 4.125, "highest_filled_state_shares": {"Si": 0.01, "O": 0.93, "Hf": 0.03, "Be": 0.02, "In": 0.0}, "lowest_empty_state_shares": {"Si": 0.04, "O": 0.49, "Hf": 0.31, "Be": 0.02, "In": 0.14}, "threshold_shift_V": -0.533, "largest_force_left_eV_per_angstrom": 0.517, "dopants": {"Be": {"effective_coordination_number": 3.08, "oxygen_bond_angstrom": 1.568, "share_of_its_oxygens_on_Si": 0.38, "share_of_its_oxygens_on_Hf": 0.56}, "In": {"effective_coordination_number": 5.61, "oxygen_bond_angstrom": 2.175, "share_of_its_oxygens_on_Si": 0.36, "share_of_its_oxygens_on_Hf": 0.73}}, "Si_O_Si_bridges": 42, "oxygens_on_one_Si": 12, "O_O_bonds": 0}, "structure_from_the_learned_potentials": {"cell_angstrom": [10.5, 10.5, 28.0], "elements": "Si O O O O O O Si O Si O O Si O Si Si O O O O O O O Si O Si Si Si O Si O O Si O Si O O O Si Si O O O O O O Si Si O O O O O O Si Si O O O O O Si Si O O O O Si O Si O Si O Hf Hf O Hf Hf Hf O O Hf Hf O O Hf Hf O Hf O O O O O O O Hf O Hf Hf O O O Hf O O O O O O Hf O O Hf O O O Hf O O O Hf O O O Hf O Hf O O O O O O O Hf Hf O Hf Hf O O O O Be O O Be Be O Be Be O O Be In O In O O O", "tags": "00010101010100010110011010101001110000010110100111100011001011001011111012222121222122121121212221111221221122111111122222211221112121211221211111111111111111111", "positions_angstrom": [[4.192, 7.309, 6.281], [10.113, 2.678, 6.957], [5.676, 0.878, 5.159], [3.327, 7.707, 12.434], [7.445, 2.252, 6.664], [5.323, 6.25, 13.153], [2.158, 2.069, 6.436], [6.378, 9.3, 11.075], [2.629, 6.923, 6.053], [1.052, 2.574, 13.729], [1.363, 6.406, 8.382], [9.401, 0.127, 11.031], [7.486, 5.762, 8.615], [6.693, 7.176, 8.502], [5.198, 10.013, 5.978], [8.34, 0.312, 9.814], [8.448, 8.192, 6.414], [7.9, 5.732, 10.233], [1.0, 9.44, 12.082], [10.499, 6.681, 6.014], [5.989, 3.708, 5.291], [2.887, 3.11, 10.754], [10.038, 7.316, 10.155], [3.377, 1.341, 7.231], [3.38, 10.243, 11.611], [1.363, 6.176, 6.754], [0.35, 0.41, 11.681], [5.959, 2.256, 6.041], [5.706, 9.506, 12.485], [1.162, 3.162, 7.117], [6.44, 9.789, 6.999], [7.397, 1.625, 18.584], [1.057, 6.853, 9.882], [0.34, 1.269, 13.052], [8.837, 1.728, 7.262], [5.156, 6.067, 5.922], [8.263, 9.516, 8.818], [6.666, 4.734, 7.661], [5.213, 7.354, 9.119], [2.497, 8.952, 11.542], [4.788, 8.552, 5.375], [3.407, 5.098, 12.23], [4.71, 6.31, 10.317], [4.737, 2.256, 7.141], [6.898, 0.267, 10.524], [1.644, 3.34, 8.673], [6.424, 5.077, 6.067], [4.19, 2.27, 14.396], [9.243, 6.886, 12.561], [1.128, 3.763, 12.597], [1.392, 5.511, 10.731], [8.926, 6.031, 7.932], [8.643, 1.626, 8.869], [3.774, 10.405, 6.647], [2.143, 4.336, 11.505], [8.682, 7.015, 11.037], [4.245, 7.67, 7.879], [7.83, 5.786, 5.567], [5.3, 8.722, 9.983], [1.404, 4.589, 6.431], [9.748, 2.435, 17.804], [0.744, 2.686, 18.372], [8.938, 6.659, 6.421], [8.978, 0.225, 6.649], [2.331, 7.176, 17.014], [2.813, 1.052, 8.728], [2.116, 8.052, 10.234], [2.121, 2.146, 9.696], [1.047, 1.289, 10.517], [4.345, 6.444, 11.898], [7.614, 8.224, 11.114], [8.029, 9.513, 7.207], [9.389, 7.489, 17.249], [9.504, 1.418, 22.414], [4.257, 9.252, 21.313], [0.758, 7.813, 22.838], [6.006, 1.417, 22.415], [9.51, 4.798, 15.119], [9.504, 6.668, 22.413], [0.663, 6.71, 18.842], [2.506, 8.135, 21.021], [7.754, 9.255, 21.317], [2.506, 6.664, 22.41], [4.347, 1.426, 18.677], [0.752, 5.372, 22.78], [0.756, 4.001, 21.312], [9.25, 5.903, 18.686], [7.75, 5.374, 22.787], [2.497, 5.742, 18.676], [0.892, 9.44, 19.189], [7.757, 2.567, 22.84], [4.175, 9.434, 19.076], [6.006, 2.887, 21.025], [7.694, 3.895, 15.055], [7.757, 7.816, 22.841], [4.255, 7.813, 22.839], [7.754, 4.004, 21.315], [8.44, 9.161, 15.254], [7.855, 2.957, 17.023], [5.93, 5.428, 18.708], [7.39, 6.832, 18.442], [2.506, 2.885, 21.02], [4.254, 2.564, 22.839], [2.528, 0.427, 18.741], [7.751, 0.125, 22.789], [9.494, 0.165, 20.83], [6.003, 9.356, 17.143], [0.087, 3.177, 14.855], [0.758, 2.563, 22.838], [2.501, 0.16, 20.828], [0.638, 8.428, 17.478], [3.597, 8.71, 15.107], [4.158, 4.292, 19.181], [4.203, 8.306, 17.169], [2.685, 4.751, 16.926], [0.722, 1.441, 19.428], [6.006, 4.137, 17.129], [0.756, 9.251, 21.312], [9.504, 8.139, 21.025], [6.001, 0.164, 20.829], [0.752, 0.122, 22.782], [4.256, 4.002, 21.312], [2.502, 5.41, 20.828], [4.6, 3.91, 14.373], [3.156, 6.155, 14.635], [6.006, 6.665, 22.414], [6.0, 5.414, 20.827], [5.979, 0.174, 18.727], [0.891, 4.136, 19.094], [0.313, 6.262, 14.904], [4.256, 0.122, 22.785], [7.786, 9.653, 19.212], [6.007, 8.138, 21.026], [4.584, 1.79, 15.877], [9.493, 5.414, 20.828], [9.261, 0.605, 18.818], [7.46, 7.926, 16.614], [9.505, 2.889, 21.025], [2.506, 1.415, 22.412], [9.717, 7.796, 14.326], [4.255, 5.371, 22.784], [8.118, 6.587, 15.079], [7.761, 4.378, 19.179], [9.836, 10.16, 17.187], [2.453, 5.956, 15.967], [9.268, 4.732, 17.053], [4.317, 6.787, 18.586], [2.237, 9.307, 15.52], [3.834, 5.082, 13.788], [2.033, 2.158, 17.542], [8.833, 0.011, 15.979], [3.52, 7.564, 14.125], [8.094, 1.319, 16.045], [4.779, 1.44, 13.203], [4.634, 0.115, 12.496], [6.177, 5.282, 15.002], [0.79, 8.837, 15.274], [4.005, 3.08, 17.336], [5.671, 6.923, 16.264], [2.529, 2.285, 14.275], [2.478, 9.744, 17.055]]}, "structure_after_r2SCAN": {"cell_angstrom": [10.5, 10.5, 28.0], "elements": "Si O O O O O O Si O Si O O Si O Si Si O O O O O O O Si O Si Si Si O Si O O Si O Si O O O Si Si O O O O O O Si Si O O O O O O Si Si O O O O O Si Si O O O O Si O Si O Si O Hf Hf O Hf Hf Hf O O Hf Hf O O Hf Hf O Hf O O O O O O O Hf O Hf Hf O O O Hf O O O O O O Hf O O Hf O O O Hf O O O Hf O O O Hf O Hf O O O O O O O Hf Hf O Hf Hf O O O O Be O O Be Be O Be Be O O Be In O In O O O", "tags": "00010101010100010110011010101001110000010110100111100011001011001011111012222121222122121121212221111221221122111111122222211221112121211221211111111111111111111", "positions_angstrom": [[4.192, 7.309, 6.281], [10.113, 2.678, 6.957], [5.676, 0.878, 5.159], [3.212, 7.668, 12.414], [7.445, 2.252, 6.664], [5.432, 6.274, 12.965], [2.158, 2.069, 6.436], [6.351, 9.301, 11.083], [2.629, 6.923, 6.053], [0.843, 2.522, 13.799], [1.363, 6.406, 8.382], [9.343, 0.088, 11.02], [7.486, 5.762, 8.615], [6.693, 7.176, 8.502], [5.198, 10.013, 5.978], [8.305, 0.311, 9.803], [8.448, 8.192, 6.414], [7.824, 5.662, 10.224], [0.977, 9.466, 12.052], [10.499, 6.681, 6.014], [5.989, 3.708, 5.291], [2.801, 3.043, 10.789], [9.947, 7.242, 10.213], [3.377, 1.341, 7.231], [3.347, 10.174, 11.443], [1.363, 6.176, 6.754], [0.299, 0.392, 11.611], [5.959, 2.256, 6.041], [5.65, 9.542, 12.47], [1.162, 3.162, 7.117], [6.44, 9.789, 6.999], [6.658, 1.489, 18.37], [0.954, 6.772, 9.885], [0.233, 1.327, 12.91], [8.837, 1.728, 7.262], [5.156, 6.067, 5.922], [8.263, 9.516, 8.818], [6.666, 4.734, 7.661], [5.213, 7.354, 9.119], [2.433, 8.907, 11.494], [4.788, 8.552, 5.375], [3.324, 5.128, 12.166], [4.636, 6.334, 10.286], [4.737, 2.256, 7.141], [6.866, 0.266, 10.511], [1.644, 3.34, 8.673], [6.424, 5.077, 6.067], [3.844, 2.147, 14.427], [9.032, 6.649, 12.589], [1.372, 3.807, 12.86], [1.204, 5.374, 10.712], [8.926, 6.031, 7.932], [8.643, 1.626, 8.869], [3.774, 10.405, 6.647], [2.106, 4.311, 11.49], [8.57, 6.928, 11.06], [4.245, 7.67, 7.879], [7.83, 5.786, 5.567], [5.309, 8.729, 9.963], [1.404, 4.589, 6.431], [9.004, 2.269, 17.593], [-0.012, 2.554, 18.174], [8.938, 6.659, 6.421], [8.978, 0.225, 6.649], [1.632, 7.093, 16.868], [2.813, 1.052, 8.728], [2.0, 7.969, 10.237], [2.078, 2.118, 9.675], [0.954, 1.264, 10.415], [4.3, 6.43, 11.889], [7.586, 8.209, 11.144], [8.029, 9.513, 7.207], [8.705, 7.372, 17.067], [8.76, 1.272, 22.226], [3.512, 9.105, 21.124], [0.013, 7.666, 22.649], [5.261, 1.27, 22.226], [8.899, 4.626, 14.979], [8.76, 6.521, 22.224], [-0.054, 6.572, 18.669], [1.762, 7.988, 20.832], [7.01, 9.108, 21.128], [1.761, 6.518, 22.222], [3.592, 1.306, 18.504], [0.008, 5.225, 22.591], [0.011, 3.854, 21.123], [8.546, 5.74, 18.499], [7.006, 5.228, 22.598], [1.781, 5.609, 18.456], [0.164, 9.313, 19.027], [7.012, 2.42, 22.652], [3.444, 9.291, 18.894], [5.261, 2.74, 20.836], [7.091, 3.756, 14.826], [7.012, 7.669, 22.652], [3.51, 7.666, 22.65], [7.01, 3.858, 21.126], [7.795, 9.018, 15.075], [7.093, 2.781, 16.777], [5.236, 5.3, 18.522], [6.695, 6.698, 18.25], [1.761, 2.738, 20.831], [3.509, 2.417, 22.65], [1.792, 0.315, 18.576], [7.006, -0.022, 22.6], [8.749, 0.018, 20.641], [5.291, 9.254, 16.977], [-0.32, 3.134, 14.706], [0.013, 2.416, 22.65], [1.756, 0.014, 20.64], [-0.051, 8.293, 17.346], [2.904, 8.622, 14.959], [3.43, 4.16, 18.979], [3.508, 8.169, 17.004], [1.884, 4.652, 16.707], [-0.025, 1.318, 19.244], [5.341, 4.123, 16.903], [0.012, 9.104, 21.124], [8.76, 7.992, 20.836], [5.256, 0.017, 20.64], [0.008, -0.025, 22.593], [3.511, 3.855, 21.123], [1.758, 5.264, 20.639], [3.965, 3.816, 14.309], [2.459, 6.047, 14.466], [5.261, 6.518, 22.225], [5.255, 5.267, 20.638], [5.23, 0.07, 18.542], [0.123, 3.998, 18.906], [-0.171, 6.056, 15.101], [3.511, -0.025, 22.596], [7.046, 9.514, 19.016], [5.262, 7.991, 20.837], [4.356, 1.793, 15.909], [8.749, 5.268, 20.639], [8.526, 0.464, 18.63], [6.76, 7.852, 16.476], [8.761, 2.742, 20.836], [1.761, 1.268, 22.223], [9.138, 7.611, 14.376], [3.511, 5.224, 22.595], [7.575, 6.406, 14.997], [7.037, 4.245, 19.006], [9.123, 10.02, 17.02], [1.419, 5.901, 15.688], [8.554, 4.54, 16.879], [3.62, 6.636, 18.376], [1.568, 9.236, 15.389], [2.896, 4.787, 13.755], [1.305, 2.042, 17.369], [8.169, -0.124, 15.784], [2.91, 7.444, 14.032], [7.419, 1.169, 15.794], [4.416, 1.342, 13.226], [4.499, 0.055, 12.442], [5.587, 5.207, 14.798], [0.135, 8.742, 15.134], [3.258, 3.004, 17.163], [5.014, 6.867, 16.038], [2.178, 2.02, 14.504], [1.771, 9.662, 16.896]]}, "run_times": ["melt and quench of 2 cells with the learned potential PET-MAD, 64 runs (161 atoms): 4,097 to 6,039 s each on 4 vCPUs (AMD EPYC).", "r²SCAN relaxation, 128 runs (161 atoms): 120 to 942 s each on 16 vCPUs (AMD EPYC, Intel Xeon).", "HSE06 single point, 4 runs (161 atoms): 430 to 622 s each on 16 vCPUs (AMD EPYC)."]}